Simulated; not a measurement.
{"formula": "InS", "space_group": "Pnnm", "property": "band gap's change with temperature", "method": {"name": "the non-adiabatic theory of Allen, Heine and Cardona, with r²SCAN's electrons and harmonic phonons from displaced atoms in a supercell", "program": "VASP 6.6.1, with our DFT code for the Born charges, the electronic permittivity and the expansion's effect on the gap; UPET 0.3.1 for the learned potentials; phonopy 4.13.0 to test the phonons; and our own scripts for the force constants, the longest polar waves, Fröhlich's estimate and the expansion", "known_error": "In our tests on tetrahedral group IV, III–V and II–VI semiconductors, 12 slopes near 300 K were typically 12% off measurement, mostly too gentle, and 15 zero-point shifts 40% off (most against the values in Miglio et al., arXiv:2011.12765), mostly too large in size, but other crystals may err far more: in LiH the method missed nearly all of the gap's measured fall from 0 to 300 K."}, "notes": ["Each shift, and each change of the cell, is from the static crystal, whose atoms are at rest. A band edge's shift is positive upward in energy. The edges' wave vectors are the ground state's, and a real or warm crystal may order its valleys otherwise. Excitons, spin–orbit coupling and the phonons' anharmonicity are left out.", "The thermal expansion is by the quasi-harmonic approximation to first order, in the learned potential PET-OMAD, on a structure that the potential relaxed and DFT didn't. Its strains are put on the cell that is given, and DFT gives their effect on the gap.", "The phonons were calculated in one supercell, of 64 atoms and with one wave vector for its electrons, and interpolated to a mesh of 18×8×18, with a correction for longer polar waves.", "Fröhlich's binding, αħω, is what the field of the polar phonons alone would give a carrier at its band edge, and is only for comparison. Its mass is the square of the mean of √m over directions and over the edge's bands, a polar phonon's energy from the edge.", "A band edge's k is in the reciprocal vectors of the cell that is given.", "The remaining notes are on the crystal's structure and ground state.", "The gap in r²SCAN is typically 20 to 30% too narrow, by our tests."], "caution": "Some of these results are doubtful; see the notes after them.", "structure": {"cell": {"a": 4.706, "b": 10.657, "c": 3.964}, "sites": [["In", "4g", 0.124, 0.1194, 0], ["S", "4g", 0.042, 0.6552, 0]], "relaxed_in": "r²SCAN", "starting_structure": "a calculated one from the Materials Project"}, "values": {"slope_at_300_K_meV_per_K": null, "zero_point_shift_meV": null, "shift_at_300_K_meV": null, "change_from_0_to_300_K_meV": null, "band_gap_at_300_K_in_r²SCAN_eV": null, "by_vibrations_at_a_fixed_lattice": {"slope_at_300_K_meV_per_K": -0.59, "zero_point_shift_meV": -95, "shift_at_300_K_meV": -225}, "valence_edge_at_a_fixed_lattice": {"at": "a point near k = (0.34, 0, 0)", "slope_at_300_K_meV_per_K": 0.21, "zero_point_shift_meV": 41, "shift_at_300_K_meV": 85}, "conduction_edge_at_a_fixed_lattice": {"at": "a point near k = (0, 0.29, 0)", "slope_at_300_K_meV_per_K": -0.38, "zero_point_shift_meV": -55, "shift_at_300_K_meV": -139}, "frohlich_coupling": {"hole": 0.89, "electron": 0.75}, "frohlich_binding_meV": {"hole": 29, "electron": 24}, "frohlich_mass_m_e": {"hole": 0.62, "electron": 0.4}, "mean_electronic_permittivity": 7.8, "mean_static_permittivity": 13.7, "mean_polar_phonon_meV": 33, "mean_phonon_meV": 22, "rms_displacement_along_one_axis_pm": {"S": {"0 K": 5.3, "300 K": 11.0}, "In": {"0 K": 4.3, "300 K": 11.6}}}, "measured": ["The measured band gap is 1.9 eV, an indirect gap, at room temperature, by optical measurements, on a single crystal, taken here to be of the form with space group Pnnm (quoted by Kushwaha et al., arXiv:1309.7485, 2013).", "A measured gap includes the effects of vibrations and of spin–orbit coupling, which usually narrow it, and an optical one is lower again by the exciton's binding. Where the gap is indirect, a value that isn't said to be direct or indirect may be the lowest direct gap."], "ground_state": {"method": "r²SCAN", "program": "our DFT code", "energy_above_hull_meV_per_atom": 0, "band_gap_eV": 1.79, "magnetic_order": "none"}, "notes_on_the_results": {"notes": ["The expansion changes the volume by +0.40% at 0 K and +1.92% at 300 K, by which temperature it has changed a by +1.50%, b by +0.34% and c by +0.07%.", "That would move the gap by −4 meV at 0 K and +59 meV at 300 K, with a slope of +0.204 meV/K.", "A second learned potential, PET-MAD, gives its own expansion, likewise of a structure that it relaxed, which moves the gap by −17 meV at 0 K and −3 meV at 300 K, with a slope of +0.014 meV/K.", "The two potentials differ too much for either to be trusted.", "With that expansion the gap's shifts at 0 and 300 K would be −100 and −166 meV, with a slope of −0.385 meV/K. Those totals are too unsure to be among the values, and the shifts at a fixed lattice aren't those of a real crystal.", "Halving that mesh moves the shifts at 0 and 300 K by 14 and 1 meV, and the slope by 0.07 meV/K.", "In VASP's runs for the vibrations, the gap between the wave vectors of the ground state's edges is 1.79 eV before any shift.", "The remaining notes are on the crystal's structure and ground state.", "The crystal's relaxation began in space group P2_1/c with 8 atoms in the primitive cell, and ended within 0.03 Å of the higher symmetry of space group Pnnm."]}, "run_times": {"this_property": ["Our DFT code, r²SCAN single point, 8 runs (8 atoms): from 7 s (80 k-points) to 10 s (192 k-points) on 4 vCPUs (AMD EPYC), summing to 75 s.", "Our DFT code, r²SCAN DFPT permittivity and Born charges with their ground state (8 atoms, 80 k-points, further k-points of its own for the field's response): 21 s on 16 vCPUs (AMD EPYC).", "The learned potential PET-OMAD, relaxation, and quasi-harmonic phonons in supercells (8-atom unit cell): 65 s on 4 vCPUs (Intel Xeon).", "Our DFT code, r²SCAN single point with band energies, 9 runs (8 atoms, 48 k-points): from 5 s (bands at 1 k-point) to 11 s (bands at 53 k-points) on 4 vCPUs (AMD EPYC), summing to 77 s.", "The learned potential PET-MAD, relaxation, and quasi-harmonic phonons in supercells (8-atom unit cell): 1.7 min on 4 vCPUs (Intel Xeon)."]}}